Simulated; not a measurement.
{"material": "amorphous SiO₂/largely crystalline HfO₂ with an oxide layer of 75% Sm and 25% Ta", "family": "dipole layers between amorphous silica and largely crystalline hafnia", "design": {"dopant": "Sm", "codopant": "Ta", "share": 25}, "added_cations_1e14_per_cm2": {"Sm": 5.44, "Ta": 1.81}, "method": "Learned potentials made this structure. NEP89 quenched the two films, and PET-MAD relaxed them, and then, with every mass set to 25 u, melted the middle of the stack at 5000 K, held it at 3200 K for 4.5 ps, cooled it to 1400 K in 9 ps and then to 100 K, and relaxed it. r²SCAN in our DFT code at 500 eV (PAW, Γ point, dipole correction) then relaxed it for up to 12 steps, towards 0.12 eV/Å. Atoms tagged 0 stayed where the potentials put them, and those tagged 2 moved as one body. The undoped stacks' and crystalline oxides' values were calculated beforehand in our DFT code, with the same PAW files. A threshold shift is the vacuum step of a blank, which is the same stack with a layer of HfO₂, less this stack's. The learned potential is poor for open 4f shells, so it melted Y in place of Sm, and only the DFT relaxation tells the two apart. There Sm is trivalent, with its 4f electrons held in the core, so their levels are left out of the gap.", "check_against_measurements": "This method missed its check: for six elements, differences between mean shifts were 0.32 V off, where 0.25 was allowed and predicting no change gives 0.44. That supports a large change's direction, and not its size. The other quantities are unchecked. No measured shift was compared for Sm.", "limits": "There is no silicon channel, gate metal or fixed charge, and the layer was put at the interface by hand. The potentials have no explicit long-range electrostatics. PET-MAD's energies favour large dipoles more than r²SCAN's do, so it probably exaggerates differences between layers. The slab's free faces can set its gap. The melt's height is fixed by an assumed volume for each oxide, which the added thickness mostly repeats.", "note": "This is one small glass. Its step scatters from glass to glass by 0.6 to 1.2 V, depending on the layer, so only the mean of many is a prediction. A state's shares are as our DFT code divides it among the atoms, and another division would give other shares.", "caution": "Some of these results are doubtful; see the notes after them.", "zero_of_the_shifts": "The blank only adds HfO₂ to HfO₂, which should shift nothing, yet its vacuum step lies 0.26 ± 0.05 V from that of the stack with no layer, for an unknown cause. So the zero of these shifts is unsure by about that much, and those from the blank were mostly more negative than the measured ones.", "threshold_shift_of_all_cells_V": {"mean": -0.351, "standard_error": 0.07, "cells": 128, "mean_from_the_stack_with_no_layer": -0.087}, "r2SCAN": {"vacuum_step_hafnia_less_silica_eV": -1.789, "slab_gap_eV": 4.112, "highest_filled_state_shares": {"Si": 0.04, "O": 0.96, "Hf": 0.0, "Sm": 0.0, "Ta": 0.0}, "lowest_empty_state_shares": {"Si": 0.0, "O": 0.43, "Hf": 0.28, "Sm": 0.24, "Ta": 0.05}, "threshold_shift_V": 0.188, "largest_force_left_eV_per_angstrom": 0.083, "dopants": {"Sm": {"effective_coordination_number": 5.99, "oxygen_bond_angstrom": 2.373, "share_of_its_oxygens_on_Si": 0.3, "share_of_its_oxygens_on_Hf": 0.67}, "Ta": {"effective_coordination_number": 4.74, "oxygen_bond_angstrom": 1.923, "share_of_its_oxygens_on_Si": 0.3, "share_of_its_oxygens_on_Hf": 0.5}}, "Si_O_Si_bridges": 44, "oxygens_on_one_Si": 9, "O_O_bonds": 0}, "structure_from_the_learned_potentials": {"cell_angstrom": [10.5, 10.5, 29.0], "elements": "Si Si Si Si O Si O O O O O O O O Si O Si O O O O Si Si O Si O Si Si O Si O Si O O Si O O Si Si O Si O O O Si O Si O O O O O O O O Si O O O Si O O O O O O Si O O O Si O O O O Hf Hf Hf O O Hf O Hf O Hf O O Hf O O Hf Hf O O Hf Hf O O Hf Hf O O O O Hf O O Hf O Hf O O Hf O O O O O O O Hf O O O O Hf Hf O O O O O Hf Hf O O O O O O O O Hf Hf O Sm O Ta O O Sm O Sm O Ta Sm Sm O O O O O Sm O O O", "tags": "1011010101001010100110011001000000101001000111001101111100101101010111101222222221111221111221211111112211122121212122121112112122111222121222221111111111111111111111", "positions_angstrom": [[5.404, 2.087, 11.814], [0.029, 0.477, 6.155], [2.431, 1.774, 12.547], [1.261, 1.097, 9.759], [0.359, 4.674, 5.515], [9.036, 2.292, 10.876], [9.82, 3.483, 7.538], [6.395, 1.15, 15.014], [0.684, 6.24, 7.725], [5.833, 0.529, 11.966], [0.181, 1.954, 5.503], [3.672, 9.9, 7.807], [9.679, 7.6, 10.09], [10.15, 7.222, 5.526], [4.482, 3.921, 9.459], [7.643, 7.976, 5.604], [10.225, 6.338, 9.109], [6.54, 6.491, 7.402], [8.519, 3.264, 5.235], [5.08, 2.688, 10.351], [7.579, 8.953, 11.518], [5.299, 6.483, 8.414], [2.772, 0.63, 7.205], [4.004, 2.179, 12.849], [7.196, 10.276, 10.522], [7.267, 3.893, 7.457], [9.726, 9.904, 8.676], [2.197, 5.522, 10.855], [4.418, 3.445, 7.906], [9.18, 8.419, 6.031], [9.658, 9.838, 5.355], [4.358, 3.107, 6.336], [4.987, 6.878, 5.324], [2.139, 1.494, 8.433], [1.25, 4.514, 13.675], [1.559, 10.446, 6.363], [4.968, 8.178, 12.502], [0.732, 6.16, 6.095], [6.57, 6.749, 5.814], [5.172, 7.952, 9.032], [3.713, 6.039, 5.986], [9.44, 8.628, 7.65], [3.912, 6.239, 7.59], [6.275, 3.157, 12.68], [4.538, 9.433, 9.182], [3.12, 6.846, 10.844], [8.556, 4.02, 8.412], [9.779, 0.637, 7.599], [7.952, 1.13, 11.044], [2.13, 4.942, 14.981], [2.232, 6.563, 5.594], [10.466, 1.975, 10.172], [5.417, 5.265, 9.488], [8.119, 6.302, 11.862], [8.346, 3.358, 9.863], [8.748, 7.712, 11.472], [7.074, 5.351, 5.164], [8.817, 5.601, 8.735], [10.204, 4.662, 14.064], [9.993, 3.36, 5.926], [0.756, 5.592, 10.125], [2.292, 1.383, 10.994], [3.708, 4.437, 5.638], [0.615, 10.088, 9.539], [3.584, 1.677, 6.247], [1.852, 5.307, 12.413], [7.146, 3.866, 5.832], [3.054, 4.313, 10.158], [3.564, 9.337, 10.498], [8.329, 9.95, 9.392], [3.612, 8.168, 11.669], [5.812, 2.971, 5.602], [1.088, 2.046, 15.718], [0.745, 6.555, 23.783], [7.748, 6.554, 23.776], [4.248, 10.436, 22.306], [5.997, 2.6, 23.406], [7.747, 10.438, 22.307], [5.997, 4.071, 22.014], [9.499, 6.599, 21.821], [9.496, 2.6, 23.413], [0.54, 9.828, 15.194], [5.551, 2.803, 14.646], [0.788, 5.407, 20.148], [1.405, 5.909, 16.545], [5.998, 6.598, 21.82], [9.498, 4.071, 22.022], [5.931, 6.601, 19.658], [2.452, 8.397, 12.87], [8.841, 2.25, 16.211], [7.461, 7.41, 16.904], [7.748, 5.186, 22.303], [7.743, 3.748, 23.834], [1.23, 7.45, 18.222], [0.748, 5.188, 22.309], [9.484, 5.071, 19.296], [6.254, 3.132, 18.8], [8.516, 10.033, 14.477], [2.528, 6.508, 19.603], [2.456, 0.991, 19.648], [4.248, 5.282, 20.113], [8.552, 5.814, 17.665], [2.494, 1.351, 21.824], [2.496, 9.324, 22.022], [9.644, 1.214, 19.727], [2.352, 10.245, 18.045], [4.073, 10.211, 14.51], [0.745, 10.438, 22.309], [5.999, 1.348, 21.823], [5.845, 1.352, 19.624], [2.493, 6.602, 21.825], [5.89, 5.631, 17.841], [4.247, 5.186, 22.305], [2.875, 5.395, 17.896], [4.249, 6.553, 23.779], [0.979, 2.27, 19.077], [9.496, 9.322, 22.017], [4.248, 3.745, 23.832], [5.941, 0.397, 17.903], [5.998, 9.32, 22.016], [4.448, 4.053, 18.222], [9.944, 0.43, 17.843], [3.838, 2.409, 19.188], [0.746, 1.305, 23.784], [0.344, 7.346, 15.61], [0.816, 9.186, 17.202], [2.497, 2.6, 23.409], [2.648, 8.558, 16.119], [7.746, 8.996, 23.834], [0.744, 8.998, 23.834], [0.686, 0.006, 20.258], [0.243, 4.581, 17.392], [0.105, 2.55, 17.24], [2.496, 7.85, 23.41], [4.248, 8.995, 23.833], [0.747, 3.748, 23.836], [7.755, 0.557, 20.058], [7.747, 1.305, 23.783], [4.284, 0.065, 20.162], [4.246, 1.303, 23.778], [2.497, 4.072, 22.02], [9.496, 1.351, 21.827], [5.997, 7.848, 23.406], [9.496, 7.849, 23.407], [1.471, 2.941, 13.149], [7.447, 3.918, 17.13], [5.855, 10.326, 9.542], [9.47, 8.338, 14.633], [1.748, 0.542, 13.359], [7.7, 5.477, 20.178], [10.234, 1.483, 14.212], [9.056, 3.144, 18.921], [7.752, 0.207, 16.578], [6.986, 4.132, 15.002], [2.442, 9.459, 14.402], [8.197, 4.632, 13.176], [4.533, 9.228, 17.65], [8.069, 7.127, 14.858], [4.107, 7.728, 19.259], [9.733, 8.148, 12.766], [8.996, 8.71, 16.806], [4.786, 3.361, 16.401], [6.099, 9.578, 13.702], [9.253, 2.771, 12.407], [6.173, 8.78, 16.066], [6.714, 8.099, 18.65]]}, "structure_after_r2SCAN": {"cell_angstrom": [10.5, 10.5, 29.0], "elements": "Si Si Si Si O Si O O O O O O O O Si O Si O O O O Si Si O Si O Si Si O Si O Si O O Si O O Si Si O Si O O O Si O Si O O O O O O O O Si O O O Si O O O O O O Si O O O Si O O O O Hf Hf Hf O O Hf O Hf O Hf O O Hf O O Hf Hf O O Hf Hf O O Hf Hf O O O O Hf O O Hf O Hf O O Hf O O O O O O O Hf O O O O Hf Hf O O O O O Hf Hf O O O O O O O O Hf Hf O Sm O Ta O O Sm O Sm O Ta Sm Sm O O O O O Sm O O O", "tags": "1011010101001010100110011001000000101001000111001101111100101101010111101222222221111221111221211111112211122121212122121112112122111222121222221111111111111111111111", "positions_angstrom": [[5.41, 2.027, 11.692], [0.029, 0.477, 6.155], [2.442, 1.724, 12.491], [1.254, 1.087, 9.732], [0.359, 4.674, 5.515], [9.052, 2.288, 10.827], [9.82, 3.483, 7.538], [6.33, 1.149, 14.824], [0.684, 6.24, 7.725], [5.853, 0.466, 11.766], [0.181, 1.954, 5.503], [3.672, 9.9, 7.807], [9.714, 7.641, 9.996], [10.15, 7.222, 5.526], [4.466, 3.929, 9.433], [7.643, 7.976, 5.604], [10.223, 6.33, 9.08], [6.54, 6.491, 7.402], [8.519, 3.264, 5.235], [5.042, 2.654, 10.269], [7.53, 8.941, 11.418], [5.299, 6.483, 8.414], [2.772, 0.63, 7.205], [4.037, 2.067, 12.768], [7.163, 10.312, 10.481], [7.267, 3.893, 7.457], [9.726, 9.904, 8.676], [2.159, 5.499, 10.763], [4.418, 3.445, 7.906], [9.18, 8.419, 6.031], [9.658, 9.838, 5.355], [4.358, 3.107, 6.336], [4.987, 6.878, 5.324], [2.139, 1.494, 8.433], [1.308, 4.491, 13.568], [1.559, 10.446, 6.363], [4.89, 7.988, 12.362], [0.732, 6.16, 6.095], [6.57, 6.749, 5.814], [5.183, 7.95, 9.034], [3.713, 6.039, 5.986], [9.44, 8.628, 7.65], [3.912, 6.239, 7.59], [6.287, 3.085, 12.536], [4.561, 9.441, 9.139], [3.006, 6.864, 10.621], [8.556, 4.02, 8.412], [9.779, 0.637, 7.599], [8.033, 1.087, 11.082], [2.201, 4.877, 14.875], [2.232, 6.563, 5.594], [10.474, 1.991, 10.112], [5.405, 5.266, 9.496], [8.048, 6.328, 11.626], [8.308, 3.33, 9.84], [8.708, 7.728, 11.314], [7.074, 5.351, 5.164], [8.817, 5.601, 8.735], [10.272, 4.707, 13.966], [9.993, 3.36, 5.926], [0.677, 5.52, 10.122], [2.296, 1.342, 10.949], [3.708, 4.437, 5.638], [0.612, 10.079, 9.543], [3.584, 1.677, 6.247], [1.942, 5.322, 12.347], [7.146, 3.866, 5.832], [3.022, 4.288, 10.097], [3.582, 9.361, 10.452], [8.322, 9.987, 9.364], [3.546, 8.108, 11.523], [5.812, 2.971, 5.602], [1.083, 2.002, 15.582], [0.604, 6.442, 23.537], [7.608, 6.441, 23.53], [4.107, 10.323, 22.059], [5.857, 2.487, 23.16], [7.607, 10.325, 22.061], [5.857, 3.958, 21.767], [9.359, 6.486, 21.574], [9.356, 2.487, 23.166], [0.456, 9.732, 15.033], [5.453, 2.78, 14.47], [0.68, 5.289, 19.933], [1.298, 5.84, 16.34], [5.858, 6.485, 21.574], [9.358, 3.958, 21.776], [5.8, 6.54, 19.432], [2.373, 8.339, 12.705], [8.826, 2.205, 15.955], [7.351, 7.305, 16.708], [7.608, 5.072, 22.057], [7.603, 3.635, 23.587], [1.079, 7.362, 18.06], [0.607, 5.074, 22.062], [9.375, 4.997, 19.096], [6.086, 3.105, 18.72], [8.453, 9.96, 14.32], [2.396, 6.422, 19.386], [2.31, 0.894, 19.417], [4.126, 5.186, 19.896], [8.465, 5.761, 17.466], [2.354, 1.238, 21.577], [2.356, 9.211, 21.776], [9.504, 1.139, 19.499], [2.183, 10.188, 17.798], [4.012, 10.034, 14.486], [0.605, 10.325, 22.063], [5.859, 1.235, 21.577], [5.677, 1.286, 19.408], [2.353, 6.489, 21.579], [5.76, 5.601, 17.62], [4.107, 5.073, 22.058], [2.751, 5.316, 17.697], [4.109, 6.44, 23.532], [0.849, 2.198, 18.906], [9.356, 9.209, 21.771], [4.108, 3.632, 23.585], [5.76, 0.406, 17.667], [5.858, 9.207, 21.77], [4.307, 3.977, 18.047], [9.828, 0.36, 17.624], [3.677, 2.317, 18.955], [0.606, 1.192, 23.538], [0.228, 7.258, 15.424], [0.656, 9.08, 17.027], [2.357, 2.487, 23.163], [2.486, 8.358, 15.95], [7.605, 8.883, 23.587], [0.604, 8.885, 23.588], [0.542, -0.098, 20.017], [0.134, 4.518, 17.209], [0.041, 2.496, 17.05], [2.356, 7.737, 23.164], [4.108, 8.882, 23.586], [0.607, 3.635, 23.59], [7.611, 0.469, 19.781], [7.607, 1.192, 23.536], [4.135, -0.039, 19.918], [4.106, 1.19, 23.532], [2.357, 3.959, 21.774], [9.356, 1.238, 21.58], [5.857, 7.735, 23.16], [9.356, 7.736, 23.16], [1.523, 2.93, 13.042], [7.31, 3.82, 16.966], [5.878, 10.348, 9.411], [9.395, 8.268, 14.459], [1.774, 0.498, 13.304], [7.565, 5.388, 19.938], [10.108, 1.423, 14.052], [8.939, 3.059, 18.724], [7.661, 0.131, 16.462], [6.827, 4.169, 14.827], [2.362, 9.347, 14.265], [8.162, 4.701, 13.063], [4.365, 9.153, 17.398], [7.958, 7.073, 14.623], [3.983, 7.63, 19.079], [9.7, 8.115, 12.608], [8.918, 8.586, 16.636], [4.754, 3.272, 16.267], [6.093, 9.421, 13.56], [9.3, 2.828, 12.323], [6.118, 8.705, 15.869], [6.626, 8.03, 18.441]]}, "notes_on_the_results": {"known_limit": "Where our DFT code holds a lanthanide's 4f shell in the core, it uses pslibrary's PAW files with an added f projector. That projector was set by agreement with VASP, so a repeat in VASP isn't wholly independent. "}, "run_times": ["melt and quench of 2 cells with the learned potential PET-MAD, 64 runs (166 atoms): 3,091 to 5,809 s each on 4 vCPUs (AMD EPYC, Intel Xeon).", "r²SCAN relaxation in our DFT code, 128 runs (166 atoms): 147 to 1,119 s each on 16 vCPUs (AMD EPYC, Intel Xeon).", "HSE06 single point in our DFT code, 4 runs (166 atoms): 480 to 665 s each on 16 vCPUs (AMD EPYC)."]}